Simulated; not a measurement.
{"material": "amorphous Fe₇₅P₁₈W₇", "nominal_atomic_percent": {"Fe": 75.0, "P": 18.0, "W": 7.0}, "how_its_cells_were_made": "The learned potential PET-OMat-S 1.0 cooled 4 melts of about 100 atoms (starting temperature 1600 to 1800 K) at 18 to 20 K/ps, with its pressure corrected to DFT's, to 45% of their starting temperature, and then to 300 K in a few ps. VASP, in r²SCAN at one k-point, with collinear spin from a ferromagnetic start, then relaxed each glass's atoms and volume at 0 K. So fast a quench leaves more disorder than a real glass has, and the composition may really crystallise or unmix.", "cell": "Number 1 of 4. One cell's values scatter about the glass's.", "atoms_in_the_cell": {"Fe": 75, "P": 18, "W": 7}, "structure": {"method": "A learned potential's quench, relaxed in r²SCAN by VASP.", "cubic_cell_side_angstrom": 10.652, "positions_angstrom": {"Fe": [[8.99, 7.23, 2.59], [3.52, 9.4, 3.51], [9.12, 10.02, 9.43], [5.9, 0.12, 6.88], [9.56, 0.95, 2.62], [1.94, 9.36, 7.56], [0.03, 4.29, 8.68], [6.95, 1.22, 3.15], [7.69, 7.41, 9.37], [10.24, 9.57, 3.78], [7.75, 9.28, 3.01], [4.08, 4.83, 0.79], [6.54, 2.66, 10.27], [4.9, 3.86, 9.21], [3.98, 4.53, 4.51], [9.92, 7.57, 10.49], [7.19, 6.75, 4.09], [3.72, 6.29, 7.93], [1.55, 9.11, 5.09], [1.73, 8.12, 0.3], [10.19, 4.83, 2.64], [0.34, 0.69, 8.28], [4.08, 1.03, 2.88], [1.23, 6.79, 8.61], [5.37, 6.45, 9.92], [0.01, 3.92, 5.41], [8.8, 3.01, 3.91], [7.99, 2.83, 1.54], [3.71, 2.33, 0.09], [0.68, 2.72, 3.1], [2.34, 2.52, 5.06], [3.15, 3.19, 2.72], [8.92, 5.17, 0.37], [6.68, 8.57, 5.58], [5.23, 5.65, 2.91], [3.89, 7.48, 1.64], [1.54, 2.87, 7.3], [10.29, 3.1, 0.84], [3.19, 6.93, 4.18], [8.27, 3.95, 6.77], [2.57, 4.33, 9.03], [6.57, 7.12, 1.42], [8.91, 5.38, 4.78], [2.01, 5.07, 6.43], [5.64, 10.31, 4.4], [8.5, 1.05, 7.09], [1.64, 0.47, 3.58], [5.27, 6.31, 5.66], [6.45, 9.36, 9.7], [5.37, 8.0, 3.62], [0.92, 5.4, 0.01], [1.4, 2.21, 9.71], [4.16, 3.97, 6.83], [9.82, 8.04, 7.87], [7.51, 4.68, 9.07], [7.85, 9.33, 7.46], [1.62, 1.19, 1.32], [10.13, 9.56, 1.32], [5.55, 3.32, 2.37], [8.24, 10.64, 4.97], [10.39, 1.37, 5.17], [4.16, 8.63, 10.09], [5.77, 7.84, 7.84], [10.34, 6.0, 6.71], [3.52, 0.23, 5.43], [7.72, 6.53, 6.86], [7.85, 0.4, 0.77], [7.68, 4.95, 2.62], [5.03, 0.69, 9.65], [10.21, 9.95, 6.48], [1.56, 8.52, 2.64], [6.58, 4.34, 4.95], [2.32, 5.75, 2.2], [2.52, 10.6, 9.8], [6.23, 2.59, 7.55]], "P": [[1.89, 3.58, 0.9], [10.29, 0.91, 0.13], [5.67, 1.4, 1.19], [7.21, 0.75, 8.91], [7.22, 2.03, 5.44], [1.6, 0.65, 6.31], [4.15, 9.79, 8.13], [9.39, 6.04, 8.83], [8.03, 8.73, 0.67], [1.75, 4.59, 4.12], [2.0, 7.33, 6.44], [5.88, 5.28, 7.64], [10.01, 2.64, 7.24], [3.04, 6.48, 10.17], [3.05, 9.86, 1.29], [0.33, 6.86, 1.68], [0.59, 9.11, 9.33], [6.49, 4.78, 0.58]], "W": [[0.55, 6.72, 4.31], [8.92, 2.41, 9.41], [9.12, 7.99, 5.3], [5.54, 9.7, 1.63], [4.9, 2.21, 5.01], [3.56, 1.63, 7.7], [4.12, 8.59, 5.96]]}}, "density": {"method": "The volume that VASP's r²SCAN gave after the learned potential's quench.", "known_error": "Against 31 measured amorphous metals it was 3% high on average, and its root-mean-square error in a change was 9%.", "g_per_cm3": 8.29}}